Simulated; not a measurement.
{"material": "amorphous SiO₂/largely crystalline HfO₂ with an oxide layer of 50% Al and 50% Po", "family": "dipole layers between amorphous silica and largely crystalline hafnia", "design": {"dopant": "Al", "codopant": "Po", "share": 50}, "added_cations_1e14_per_cm2": {"Al": 3.63, "Po": 3.63}, "method": "Learned potentials made this structure. NEP89 quenched the two films, and PET-MAD relaxed them, and then, with every mass set to 25 u, melted the middle of the stack at 5000 K, held it at 3200 K for 4.5 ps, cooled it to 1400 K in 9 ps and then to 100 K, and relaxed it. r²SCAN at 500 eV (PAW, Γ point, dipole correction) then relaxed it for up to 12 steps, towards 0.12 eV/Å. Atoms tagged 0 stayed where the potentials put them, and those tagged 2 moved as one body. The undoped stacks' and crystalline oxides' values were calculated beforehand in the DFT code, with the same PAW files. A threshold shift is the vacuum step of a blank, which is the same stack with a layer of HfO₂, less this stack's.", "check_against_measurements": "This method missed its check: for six elements, differences between mean shifts were 0.32 V off, where 0.25 was allowed and predicting no change gives 0.44. That supports a large change's direction, and not its size. The other quantities are unchecked. Measured with Al alone, in other stacks: +40 mV for each 10¹⁴/cm² (Suarez-Segovia et al., IEEE Electron Device Letters), and +0.12 V for 0.56 nm of its oxide (Zheng et al., IEEE Transactions on Electron Devices, 2022). No measured shift was compared for Po.", "limits": "There is no silicon channel, gate metal or fixed charge, and the layer was put at the interface by hand. The potentials have no explicit long-range electrostatics. PET-MAD's energies favour large dipoles more than r²SCAN's do, so it probably exaggerates differences between layers. The slab's free faces can set its gap. The melt's height is fixed by an assumed volume for each oxide, which the added thickness mostly repeats.", "note": "This is one small glass. Its step scatters from glass to glass by 0.6 to 1.2 V, depending on the layer, so only the mean of many is a prediction. A state's shares are as the DFT code divides it among the atoms, and another division would give other shares.", "zero_of_the_shifts": "The blank only adds HfO₂ to HfO₂, which should shift nothing, yet its vacuum step lies 0.26 ± 0.05 V from that of the stack with no layer, for an unknown cause. So the zero of these shifts is unsure by about that much, and those from the blank were mostly more negative than the measured ones.", "threshold_shift_of_all_cells_V": {"mean": -0.625, "standard_error": 0.078, "cells": 123, "mean_from_the_stack_with_no_layer": -0.358}, "r2SCAN": {"vacuum_step_hafnia_less_silica_eV": -0.601, "slab_gap_eV": 2.07, "highest_filled_state_shares": {"O": 0.96, "Si": 0.01, "Hf": 0.02, "Al": 0.01, "Po": 0.01}, "lowest_empty_state_shares": {"O": 0.47, "Si": 0.03, "Hf": 0.0, "Al": 0.0, "Po": 0.49}, "threshold_shift_V": -0.738, "largest_force_left_eV_per_angstrom": 0.081, "dopants": {"Al": {"effective_coordination_number": 4.34, "oxygen_bond_angstrom": 1.801, "share_of_its_oxygens_on_Si": 0.25, "share_of_its_oxygens_on_Hf": 0.69}, "Po": {"effective_coordination_number": 3.67, "oxygen_bond_angstrom": 2.082, "share_of_its_oxygens_on_Si": 0.47, "share_of_its_oxygens_on_Hf": 0.47}}, "Si_O_Si_bridges": 41, "oxygens_on_one_Si": 14, "O_O_bonds": 0}, "structure_from_the_learned_potentials": {"cell_angstrom": [10.5, 10.5, 29.0], "elements": "O Si O O O O Si O O O Si O O O Si O O Si O Si O Si O O O Si O Si Si O Si Si O O O O Si O O O O O Si O O O O O Si Si Si Si O O O O O O O O Si O O Si Si Si O O Si O Si O Hf O O O Hf Hf Hf O O O Hf Hf O O O Hf Hf O O Hf O O O O Hf O O Hf Hf Hf O O O O O O Hf O Hf O O O O O Hf O Hf Hf O Hf O Hf O O O O O O Hf O Hf O O O O O Hf Hf O O O O O O O O Al O O O Po Al O Po Al Po Po O O O Al O O O", "tags": "1010111101100101101110101000101111011100001000010010101001000001011011002222222111221221121211111221122211222111212121212121212122112212121112111111111111111111111111", "positions_angstrom": [[7.496, 2.916, 13.728], [9.276, 6.598, 8.726], [0.699, 0.959, 10.601], [2.996, 5.014, 5.009], [7.277, 2.218, 11.145], [9.753, 6.758, 12.564], [8.071, 3.575, 15.133], [3.361, 0.726, 10.961], [1.563, 6.036, 6.74], [8.788, 6.236, 10.199], [9.92, 0.372, 11.449], [9.256, 2.443, 7.293], [2.486, 1.594, 8.733], [0.985, 4.48, 16.852], [8.118, 1.306, 7.182], [8.614, 0.065, 10.504], [8.87, 4.23, 11.927], [5.619, 5.34, 8.28], [5.854, 0.098, 10.273], [4.315, 10.074, 10.332], [9.46, 1.601, 12.426], [3.418, 9.474, 7.263], [7.816, 2.482, 16.341], [8.483, 7.932, 8.207], [3.19, 6.225, 10.747], [4.455, 5.193, 5.712], [5.246, 6.572, 5.349], [1.819, 4.564, 6.076], [3.038, 3.57, 12.628], [4.248, 5.209, 7.37], [4.98, 8.132, 12.646], [2.161, 1.552, 10.308], [6.243, 0.572, 17.599], [9.671, 3.676, 14.898], [0.328, 7.123, 8.672], [0.602, 5.254, 11.019], [10.131, 8.256, 13.204], [2.342, 3.136, 10.991], [0.644, 3.569, 8.58], [4.739, 2.2, 7.426], [10.146, 8.079, 6.298], [4.772, 8.794, 6.687], [9.576, 5.6, 11.473], [6.522, 4.073, 7.761], [7.016, 1.912, 6.148], [3.622, 9.763, 8.866], [6.17, 6.789, 7.808], [8.862, 8.592, 14.071], [5.922, 2.996, 6.67], [5.887, 7.631, 6.434], [7.252, 0.909, 10.165], [8.675, 8.676, 6.782], [4.264, 8.852, 11.356], [8.685, 10.321, 6.831], [10.362, 9.464, 12.11], [0.257, 4.085, 5.973], [2.465, 3.141, 6.597], [7.379, 4.98, 15.476], [2.119, 8.528, 7.116], [7.323, 1.287, 8.597], [10.026, 3.853, 7.426], [3.101, 0.407, 6.53], [5.366, 3.873, 5.41], [4.661, 5.694, 11.223], [0.922, 7.451, 7.179], [8.288, 2.748, 12.329], [5.396, 5.183, 9.844], [9.201, 5.213, 7.827], [7.65, 0.942, 16.74], [4.349, 4.414, 12.163], [3.167, 1.871, 7.278], [7.318, 8.254, 5.944], [9.661, 2.403, 22.462], [8.306, 9.407, 23.922], [3.055, 5.903, 23.932], [8.305, 5.902, 23.924], [9.673, 5.902, 22.455], [7.004, 4.15, 23.561], [9.673, 9.404, 22.453], [6.794, 5.848, 20.222], [1.383, 7.308, 18.865], [6.856, 2.073, 19.807], [1.759, 7.652, 23.562], [7.01, 7.653, 23.553], [7.496, 0.018, 15.468], [8.247, 0.667, 21.972], [5.856, 2.405, 23.99], [0.129, 2.614, 18.76], [8.023, 7.494, 19.805], [2.997, 4.145, 21.981], [1.013, 4.426, 19.342], [1.751, 0.655, 23.569], [4.9, 5.746, 16.664], [4.134, 9.584, 20.442], [4.513, 7.765, 18.489], [0.748, 0.88, 17.929], [2.684, 8.301, 15.094], [0.603, 2.403, 23.991], [5.526, 4.151, 22.177], [5.18, 2.226, 18.38], [2.765, 3.88, 20.003], [4.421, 5.903, 22.459], [0.277, 4.15, 22.179], [5.865, 5.908, 23.982], [4.342, 9.365, 16.189], [1.727, 2.117, 20.0], [3.01, 7.655, 21.978], [5.525, 0.657, 22.177], [4.409, 2.404, 22.468], [1.777, 9.657, 19.846], [5.813, 8.866, 17.389], [3.871, 5.879, 20.253], [5.866, 9.402, 23.983], [6.908, 9.208, 19.359], [5.536, 7.655, 22.165], [2.352, 6.357, 15.768], [7.004, 0.656, 23.56], [9.39, 2.301, 20.282], [4.42, 9.405, 22.461], [0.382, 9.236, 18.488], [3.047, 2.406, 23.95], [3.051, 7.954, 19.869], [8.248, 4.144, 21.973], [7.807, 3.988, 19.851], [0.614, 5.907, 23.986], [9.43, 7.798, 18.378], [3.055, 9.406, 23.933], [6.263, 4.018, 18.535], [0.277, 0.657, 22.178], [2.996, 0.667, 21.982], [5.312, 5.772, 18.668], [9.419, 5.943, 20.245], [1.752, 4.15, 23.568], [8.298, 2.405, 23.941], [6.868, 7.971, 15.834], [0.288, 7.654, 22.169], [3.546, 0.836, 18.399], [8.261, 7.655, 21.968], [7.94, 0.387, 19.812], [10.424, 5.875, 18.327], [9.448, 9.507, 20.292], [0.613, 9.4, 23.984], [4.217, 2.388, 20.337], [9.147, 4.102, 18.38], [8.741, 0.59, 17.94], [6.1, 9.115, 13.266], [3.704, 4.072, 18.252], [4.946, 2.745, 16.441], [7.312, 9.078, 14.511], [2.86, 10.037, 13.991], [0.928, 8.007, 14.119], [6.991, 6.864, 17.972], [1.961, 4.915, 9.643], [2.306, 0.453, 17.169], [1.704, 9.277, 16.903], [4.161, 0.86, 14.657], [7.712, 6.458, 16.326], [3.548, 4.384, 16.14], [0.451, 5.35, 15.035], [5.61, 6.775, 11.928], [9.523, 6.262, 16.46], [3.578, 2.203, 13.211], [2.932, 0.61, 20.112], [3.975, 7.584, 13.762], [2.007, 4.317, 13.558], [2.652, 1.502, 15.835]]}, "structure_after_r2SCAN": {"cell_angstrom": [10.5, 10.5, 29.0], "elements": "O Si O O O O Si O O O Si O O O Si O O Si O Si O Si O O O Si O Si Si O Si Si O O O O Si O O O O O Si O O O O O Si Si Si Si O O O O O O O O Si O O Si Si Si O O Si O Si O Hf O O O Hf Hf Hf O O O Hf Hf O O O Hf Hf O O Hf O O O O Hf O O Hf Hf Hf O O O O O O Hf O Hf O O O O O Hf O Hf Hf O Hf O Hf O O O O O O Hf O Hf O O O O O Hf Hf O O O O O O O O Al O O O Po Al O Po Al Po Po O O O Al O O O", "tags": "1010111101100101101110101000101111011100001000010010101001000001011011002222222111221221121211111221122211222111212121212121212122112212121112111111111111111111111111", "positions_angstrom": [[7.388, 2.85, 13.706], [9.276, 6.598, 8.726], [0.675, 0.972, 10.578], [2.996, 5.014, 5.009], [7.216, 2.164, 11.135], [9.621, 6.749, 12.546], [7.975, 3.539, 15.094], [3.34, 0.674, 10.95], [1.563, 6.036, 6.74], [8.742, 6.219, 10.176], [9.899, 0.36, 11.422], [9.256, 2.443, 7.293], [2.486, 1.594, 8.733], [0.79, 4.37, 16.838], [8.118, 1.306, 7.182], [8.597, 0.04, 10.478], [8.751, 4.206, 11.912], [5.619, 5.34, 8.28], [5.844, 0.026, 10.263], [4.299, 10.022, 10.336], [9.415, 1.585, 12.397], [3.418, 9.474, 7.263], [7.762, 2.46, 16.33], [8.483, 7.932, 8.207], [3.17, 6.105, 10.836], [4.455, 5.193, 5.712], [5.246, 6.572, 5.349], [1.819, 4.564, 6.076], [3.14, 3.489, 12.606], [4.248, 5.209, 7.37], [4.859, 8.075, 12.637], [2.157, 1.521, 10.306], [6.093, 0.572, 17.413], [9.558, 3.653, 14.788], [0.328, 7.123, 8.672], [0.507, 5.204, 11.063], [10.056, 8.256, 13.134], [2.357, 3.099, 10.991], [0.644, 3.569, 8.58], [4.739, 2.2, 7.426], [10.146, 8.079, 6.298], [4.772, 8.794, 6.687], [9.468, 5.573, 11.476], [6.522, 4.073, 7.761], [7.016, 1.912, 6.148], [3.622, 9.763, 8.866], [6.17, 6.789, 7.808], [8.775, 8.71, 13.916], [5.922, 2.996, 6.67], [5.887, 7.631, 6.434], [7.224, 0.866, 10.152], [8.675, 8.676, 6.782], [4.185, 8.763, 11.304], [8.685, 10.321, 6.831], [10.376, 9.438, 12.028], [0.257, 4.085, 5.973], [2.465, 3.141, 6.597], [7.298, 4.958, 15.411], [2.119, 8.528, 7.116], [7.323, 1.287, 8.597], [10.026, 3.853, 7.426], [3.101, 0.407, 6.53], [5.366, 3.873, 5.41], [4.676, 5.631, 11.241], [0.922, 7.451, 7.179], [8.21, 2.705, 12.322], [5.399, 5.196, 9.836], [9.201, 5.213, 7.827], [7.531, 0.892, 16.596], [4.47, 4.292, 12.116], [3.167, 1.871, 7.278], [7.318, 8.254, 5.944], [9.499, 2.482, 22.3], [8.144, 9.486, 23.76], [2.893, 5.982, 23.77], [8.144, 5.981, 23.762], [9.512, 5.981, 22.293], [6.842, 4.229, 23.399], [9.512, 9.483, 22.291], [6.65, 5.903, 20.072], [1.222, 7.46, 18.705], [6.714, 2.09, 19.589], [1.597, 7.731, 23.4], [6.849, 7.732, 23.391], [7.343, 0.109, 15.243], [8.085, 0.746, 21.81], [5.694, 2.484, 23.828], [0.042, 2.817, 18.577], [7.882, 7.554, 19.674], [2.836, 4.224, 21.819], [0.902, 4.615, 19.298], [1.589, 0.734, 23.407], [4.866, 5.855, 16.492], [3.965, 9.69, 20.259], [4.38, 7.803, 18.369], [0.526, 1.056, 17.728], [2.554, 8.29, 15.064], [0.442, 2.482, 23.829], [5.364, 4.23, 22.015], [5.054, 2.266, 18.201], [2.66, 3.992, 19.841], [4.26, 5.982, 22.297], [0.116, 4.229, 22.017], [5.704, 5.987, 23.82], [4.237, 9.309, 16.08], [1.594, 2.243, 19.797], [2.848, 7.734, 21.816], [5.363, 0.736, 22.015], [4.247, 2.483, 22.306], [1.614, 9.799, 19.634], [5.712, 8.856, 17.282], [3.732, 5.95, 20.105], [5.705, 9.48, 23.821], [6.735, 9.251, 19.274], [5.374, 7.734, 22.003], [2.156, 6.377, 15.844], [6.842, 0.735, 23.399], [9.235, 2.398, 20.066], [4.259, 9.484, 22.299], [0.163, 9.38, 18.324], [2.885, 2.485, 23.788], [2.889, 8.07, 19.713], [8.086, 4.223, 21.811], [7.662, 4.022, 19.695], [0.452, 5.986, 23.824], [9.265, 7.871, 18.208], [2.893, 9.485, 23.771], [6.124, 4.065, 18.385], [0.116, 0.736, 22.016], [2.834, 0.746, 21.821], [5.184, 5.825, 18.544], [9.304, 6.07, 20.11], [1.591, 4.229, 23.406], [8.136, 2.484, 23.779], [6.833, 8.007, 15.713], [0.126, 7.733, 22.007], [3.366, 0.955, 18.197], [8.099, 7.734, 21.806], [7.797, 0.418, 19.672], [10.319, 6.008, 18.237], [9.309, 9.565, 20.139], [0.452, 9.479, 23.823], [4.074, 2.443, 20.161], [8.995, 4.27, 18.254], [8.576, 0.345, 17.753], [5.936, 9.116, 13.225], [3.599, 4.174, 18.081], [4.849, 2.799, 16.256], [7.214, 9.111, 14.391], [2.755, 9.979, 13.896], [0.819, 7.939, 14.061], [6.87, 6.917, 17.841], [1.893, 4.879, 9.742], [2.079, 0.597, 17.005], [1.524, 9.407, 16.734], [4.059, 0.775, 14.611], [7.612, 6.468, 16.217], [3.55, 4.471, 15.974], [0.36, 5.279, 15.036], [5.575, 6.738, 11.965], [9.452, 6.31, 16.278], [3.657, 2.086, 13.099], [2.785, 0.728, 19.938], [3.841, 7.502, 13.732], [2.18, 4.291, 13.567], [2.521, 1.551, 15.637]]}, "run_times": ["melt and quench of 2 cells with the learned potential PET-MAD, 64 runs (166 atoms): 2,505 to 5,119 s each on 4 vCPUs (AMD EPYC, Intel Xeon).", "r²SCAN relaxation, 127 runs (166 atoms): 404 to 3,787 s each on 16 vCPUs (AMD EPYC, Intel Xeon).", "HSE06 single point, 4 runs (166 atoms): 652 to 1,815 s each on 16 vCPUs (AMD EPYC, Intel Xeon)."]}